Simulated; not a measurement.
{"formula": "Ba2Ce3Se8", "space_group": "C2/m", "property": "orbital make-up of the electronic states", "method": {"name": "r²SCAN+rVV10, with Löwdin's projections of the states", "program": "our DFT code", "known_error": "In our tests on 61 crystals, our DFT code and VASP agreed within 0.05 eV on a centre and 1 point on a share nine times in ten, but another choice of orbitals often changes a share by 10 to 60% of itself, and typically moves a centre by 0.1 eV, or by 0.3 for an early metal's d and 0.7 for a metal's p."}, "notes": ["Our DFT code projects the states on free atoms' orbitals, made orthogonal by Löwdin's method, and our own script averages over energy, so counts and shares are approximate.", "A shell's centre is the mean energy of the middle 80% of its filled states, over all its element's atoms, and its marks are the means around their 10% and 90% points. Its count includes its share of the bonds, so a formally empty shell has one too.", "Energies are from the valence-band top, and states are counted down to −12 eV, or −17 for Ba 5p, Ce 5d and Se 4p. A shell may have gaps between its marks, so its centre is a mean and needn't be a level. Weight in a distant band can pull a mark far out, and the centre too.", "The shares of the highest filled and the lowest empty state are means over any states that are degenerate with them. Those within 0.3 eV can differ, since a flatter band nearby can outweigh that state.", "The rest of the states lies in shells that aren't named, such as most elements' outer s, or in no orbital, as between the atoms. Most metals' empty p shells aren't projected on, so their neighbours' counts and shares take in part of that weight.", "The empty d shell of Ba is projected on for the shares, and not for the counts.", "The d shells of Ba and Ce are wide enough to take in part of the neighbours' states, so their weight in the filled states can be too high.", "These states are calculated without spin–orbit coupling, which would split Ba 5p, Ce 4f and Se 4p.", "The remaining notes are on the crystal's structure and ground state.", "r²SCAN leaves the 4f electron of trivalent Ce at the Fermi level, which can make an insulator a metal. A partly filled 4f shell has several states in r²SCAN, and a calculation can end in one that is up to 0.1 eV per atom above the lowest."], "caution": "The crystal's structure or ground state is in some doubt; see the notes after the results.", "structure": {"cell": {"a": 15.254, "b": 8.614, "c": 7.304, "beta": 109.59}, "sites": [["Ba", "4i", 0.273, 0, 0.8377], ["Ce", "2a", 0, 0, 0], ["Ce", "4h", 0, 0.2576, 0.5], ["Se", "4i", 0.1048, 0, 0.408], ["Se", "4i", 0.3831, 0, 0.5274], ["Se", "8j", 0.1095, 0.2246, 0.8974]], "relaxed_in": "r²SCAN+rVV10", "starting_structure": "a calculated one from the Alexandria database"}, "values": {"filled_shells": {"Ba 5p": {"electrons_per_atom": 6.0, "centre_eV": -12.14, "lower_mark_eV": -12.5, "upper_mark_eV": -10.9}, "Ce 5d": {"electrons_per_atom": 2.1, "centre_eV": null, "lower_mark_eV": null, "upper_mark_eV": -0.9}, "Ce 4f": {"electrons_per_atom": 1.0, "centre_eV": -0.55, "lower_mark_eV": -1.3, "upper_mark_eV": -0.1}, "Se 4p": {"electrons_per_atom": 4.7, "centre_eV": -1.22, "lower_mark_eV": -2.2, "upper_mark_eV": -0.3}}, "shares_within_0.3_eV_of_the_valence_band_top_percent": {"Se 4p": 77, "Ce 4f": 17, "Ce 5d": 2, "Ba 5d": 2, "the rest": 2}, "shares_within_0.3_eV_of_the_conduction_band_bottom_percent": {"Ce 4f": 97, "Se 4p": 1, "Ce 5d": 1}, "shares_of_the_highest_filled_state_percent": {"Se 4p": 74, "Ce 4f": 23, "Ce 5d": 1, "Ba 5d": 1, "the rest": 2}, "shares_of_the_lowest_empty_state_percent": {"Ce 4f": 100}}, "ground_state": {"method": "r²SCAN+rVV10", "program": "our DFT code", "energy_above_hull_meV_per_atom": 114, "magnetic_order": "none"}, "notes_on_the_results": {"notes": ["Part of Ce 5d lies far down, among the s bands, which pull its lower mark down to −10.8 eV, and can pull its centre too, which comes out at −2.59 eV, so neither is given as a value.", "The highest energy at which Ba 5p holds most of the states is −12.09 eV, and the next band begins 0.25 eV above that.", "The remaining notes are on the crystal's structure and ground state.", "At its size, the gap in r²SCAN+rVV10 is typically 20 to 40% too narrow, by our tests, and can be under half the real one.", "Its Ce comes out tetravalent, with no moment, which is doubtful in a compound without N, O, F or Cl: in our tests Ce was trivalent in all 30 such compounds that had a gap and a measured structure, though most of their formulas ask for that. So the real crystal, if it exists, may have moments on Ce, and then a narrower gap or none, whatever the method's usual error."]}, "run_times": {"this_property": ["Our DFT code, r²SCAN+rVV10 single point with density of states, 2 runs (13 atoms, 4×4×4 k-mesh, 8×8×8 k-mesh for the density of states): 1.7 to 3.4 min each on 16 vCPUs (Intel Xeon).", "Of these, the runs added for the analysis of the shells (methods run: r²SCAN+rVV10) used 55 vCPU-minutes.", "Of these, the runs added for the analysis of the band edges (methods run: r²SCAN+rVV10) used 27 vCPU-minutes.", "A calculation may also rest on runs that weren't added for it."]}}